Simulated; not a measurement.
{"property": "XPS core-level shifts at a defect", "host": "rutile SnO₂", "formula": "SnO2", "space_group": "P4_2/mnm", "defect": "N on a site of O", "symbol": "N_O(-1)", "charge": -1, "series": ["Core-level shifts of the host's atoms around a guest on a site of O in rutile SnO₂"], "method": "Every value is calculated by DFT, and not measured, in the plane-wave PAW program VASP 6.6.1. The cell has 120 sites, on a lattice from r²SCAN in our DFT code, with one mean-value k-point, a cutoff of 410 eV and the PAW files N, O and Sn_d. The start is the lowest state of this charge in an earlier search of many sites, shapes and spins, in r²SCAN and HSE06. Its relaxation is in the meta-GGA r²SCAN, as a closed shell. That state's bonds, charges and core levels are used to choose at most three atoms, within 5.5 Å of the defect. On that structure, r²SCAN, the screened hybrid HSE06 and the GGA PBEsol give each one's binding energy as the difference of two total energies (ΔSCF), without and with a whole core hole. Its electron leaves the cell, the valence electrons relax, and the atoms and the other core electrons are held. The hole has no spin, and there is no spin–orbit coupling. Such an energy holds a constant of the PAW file, so only its shift is given, from a reference in the same supercell. Our own code aligns each cell with the perfect one by its far atoms' core levels, and takes out the potential of a charged defect's images, as Kumagai and Oba's point charges (Phys. Rev. B 89, 195205) in the crystal's calculated static permittivity. Bader charges are from critic2, with the smooth valence density summed in the whole density's basins, so they can differ from all-electron ones. The warm-ups start from neutral atoms' density, which in a charged cell draws a harmless warning from VASP's mixer (BRMIX).", "definitions": "A positive shift is to a higher binding energy. It's that between two peaks of one sample, with one Fermi level, in the limit of few defects. A defect that moves the Fermi level also moves all the peaks together, which isn't counted. A charged defect's own potential is counted, with no screening by free carriers or by a nearby defect of the other sign. The initial-state part is from the Kohn–Sham core level in the ground state, and the screening part is the rest, which is negative where the electrons screen the hole better than at the reference. The final state is the one that an SCF with a closed shell reached, and there are no satellites, widths or intensities. Few atoms lie beside a dilute defect, so a shift doesn't show that its peak could be seen. A small v is a vacancy.", "lab_check": "This method missed its lab check, whose mark was a mean miss of 25%. On 36 shifts of a host's atom with one or two known bonds changed, r²SCAN's mean miss was 0.63 eV, or 56% of the measured shifts' mean size (59% in HSE06 and 52% in PBEsol). Of the 34 that were measured at 0.3 eV or more, it gave 33 the right sign and 1 almost no shift, but it gave the smaller shift of Si–H in silicon the wrong sign. All are lines of O, C, Si, Ge or As, so no metal's line was checked, and none was measured at a lone defect in a bulk crystal. They are of the same bond at a surface, at an interface or in a film, where its strain, screening and charge differ. Our shift was too large in 13 of the 14 where our defect was charged (mostly O–H), and too small in 15 of the 22 where it was neutral. On 6 shifts between two forms of a guest, mostly in heavily doped or implanted samples, r²SCAN's mean miss was 2.55 eV (89%), with every sign right. Most of that miss is from two shifts in SiO₂ between forms of opposite charge, which it made about 2.5 times too large.", "known_error": "In our tests in r²SCAN, a cell about twice as large moved 35 shifts at 16 charged defects by a mean 0.02 eV (1.5% of their mean size) and at most 0.08, and 12 shifts at 6 neutral ones by a mean 0.04 eV (6%) and at most 0.15, at a deep defect in silicon. A cutoff of 600 eV with harder PAW files for the light elements moved 20 shifts by a mean 0.01 eV (0.7%). Like atoms' core levels in the perfect cells differ by up to 0.04 eV, and mostly by under 0.01, so a shift of under 0.1 eV means little. Searching 61 defects again, with three times the random moves, found a lower state at 7 of their 183 stable charges (4%).", "notes": ["N's own line isn't given, as this defect is the reference for N's other forms in this crystal."], "lines": [{"line": "Sn 3d", "atom": "Sn3", "which": "the Sn whose bonds the defect changes most, or one of several such, which is on or near a site of its own, 2.0 Å from the nearest part of the defect", "neighbours_in_r²SCAN": "1 N at 2.01 Å and 5 O at 2.09 to 2.10 Å", "Bader_charge_in_r²SCAN_e": 2.49, "against": "the line of Sn in the perfect crystal", "shift_eV": {"r²SCAN": -0.88, "HSE06": -0.9, "PBEsol": -0.81}, "agreement_between_methods": "The three methods agree on the sign. They span 0.09 eV, or 10% of their mean size.", "parts_in_r²SCAN_eV": {"initial_state": -0.78, "screening": -0.1}, "alignment_and_images_included_in_r²SCAN_eV": -0.3, "reference_sites_in_r²SCAN": [{"neighbours": "6 O at 2.06 to 2.07 Å", "Bader_charge_e": 2.58}]}, {"line": "O 1s", "atom": "O5", "which": "of the O at and around the defect, the one with the largest initial-state shift, which is on or near a site of its own, 2.7 Å from the nearest part of the defect", "neighbours_in_r²SCAN": "3 Sn at 2.01 to 2.10 Å", "Bader_charge_in_r²SCAN_e": -1.3, "against": "the line of O in the perfect crystal", "shift_eV": {"r²SCAN": -0.76, "HSE06": -0.78, "PBEsol": -0.72}, "agreement_between_methods": "The three methods agree on the sign. They span 0.06 eV, or 8% of their mean size.", "parts_in_r²SCAN_eV": {"initial_state": -0.73, "screening": -0.03}, "alignment_and_images_included_in_r²SCAN_eV": -0.3, "reference_sites_in_r²SCAN": [{"neighbours": "3 Sn at 2.06 to 2.07 Å", "Bader_charge_e": -1.29}]}], "structure_in_r²SCAN": {"shape": "One N lies on a 3-fold site of O, with 3 Sn at 2.00 to 2.01 Å.", "largest_force_eV_per_Å": 0.02, "triplet_above_the_closed_shell_at_this_structure_and_k_point_eV": 1.73, "nearest_and_most_shifted_atoms": {"columns": "atom, x, y and z (Å from the defect's middle), Bader charge (e), and initial-state shift (eV; O 1s and Sn 3d) from its own site in the perfect crystal, or for one of the defect's own atoms from its reference", "rows": ["N1 0.000 0.000 0.000 -1.56 –", "Sn2 -1.414 1.410 0.000 +2.49 -0.72", "Sn3 0.893 -0.896 -1.568 +2.49 -0.78", "Sn4 0.893 -0.896 1.568 +2.49 -0.78", "O5 1.881 -1.885 0.001 -1.30 -0.73", "O6 -0.523 -2.428 1.625 -1.29 -0.47", "O7 2.430 0.516 -1.625 -1.29 -0.47", "O8 -0.523 -2.429 -1.625 -1.29 -0.47", "O9 2.430 0.516 1.625 -1.29 -0.47", "O10 -0.563 2.426 -1.631 -1.29 -0.48", "O11 -0.563 2.426 1.632 -1.29 -0.48", "O12 -2.430 0.563 -1.632 -1.29 -0.48", "O13 -2.430 0.563 1.633 -1.29 -0.48", "O14 -0.008 0.006 -3.227 -1.29 -0.41", "O15 -0.007 0.006 3.227 -1.29 -0.41", "O16 1.846 2.909 0.000 -1.29 -0.27"]}, "primitive_cell_Å": ["0.0000 0.0000 3.2007", "4.7596 0.0000 0.0000", "0.0000 4.7596 0.0000"], "supercell_matrix": [[-2, 2, -1], [2, -1, -2], [-2, -2, 1]], "nearest_image_Å": 12.4}, "run_times": ["r²SCAN relaxation in VASP, with core levels and a triplet's single point (120 atoms): 586 s on 16 vCPUs (AMD EPYC).", "r²SCAN relaxation of the perfect cell in VASP, with core levels (120 atoms): 275 s on 16 vCPUs (AMD EPYC).", "r²SCAN single point in VASP, and its Bader charges in critic2, 2 runs (120 atoms): 168 to 169 s each on 16 vCPUs (AMD EPYC).", "r²SCAN single points without a core hole and with each, in VASP, from a semilocal warm-up, 3 runs (120 atoms): 376 to 408 s each on 16 vCPUs (AMD EPYC).", "HSE06 single point without a core hole, in VASP, from a semilocal warm-up, 2 runs (120 atoms): 693 to 1,169 s each on 16 vCPUs (AMD EPYC).", "HSE06 single point with a core hole, in VASP, from a semilocal warm-up, 4 runs (120 atoms): 696 to 1,626 s each on 16 vCPUs (AMD EPYC, Intel Xeon).", "PBEsol single points without a core hole and with each, in VASP, from a semilocal warm-up, 3 runs (120 atoms): 220 to 331 s each on 16 vCPUs (AMD EPYC).", "PBEsol single point without a core hole, in VASP, from a semilocal warm-up (120 atoms): 95 s on 16 vCPUs (Intel Xeon)."]}